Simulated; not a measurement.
{"material": "amorphous SiO₂/largely crystalline HfO₂ with an oxide layer of 50% In and 50% La, at 10.9×10¹⁴ cations/cm²", "family": "thinner and thicker dipole layers between amorphous silica and largely crystalline hafnia", "design": {"dopant": "In", "codopant": "La", "share": 50, "cations": 12}, "added_cations_1e14_per_cm2": {"In": 5.44, "La": 5.44}, "method": "Learned potentials made this structure. NEP89 quenched the two films, and PET-MAD relaxed them, and then, with every mass set to 25 u, melted the middle of the stack at 5000 K, held it at 3200 K for 4.5 ps, cooled it to 1400 K in 9 ps and then to 100 K, and relaxed it. r²SCAN at 500 eV (PAW, Γ point, dipole correction) then relaxed it for up to 12 steps, towards 0.12 eV/Å. Atoms tagged 0 stayed where the potentials put them, and those tagged 2 moved as one body. The undoped stacks' and crystalline oxides' values were calculated beforehand in the DFT code, with the same PAW files. A threshold shift is the vacuum step of a blank, which is the same stack with a layer of HfO₂, less this stack's. The blank's layer has as many cations as this one. What HSE06 adds to the blank is taken from a blank with eight. No cell was tested for whether bonds still join the silica to the hafnia.", "check_against_measurements": "At this dose the method failed its check. With La, Al and Y, mean shifts from the blank were 0.37 V off, where predicting no shift gives 0.29, though the three came out in the measured order. From the stack with no layer, which wasn't the check's zero, they were 0.20 V off. The measured values were interpolated or scaled from other doses, and the other elements and quantities are unchecked at this one. No measured shift was compared for In. Measured with La alone, in other stacks: −55 mV for each 10¹⁴/cm² (Suarez-Segovia et al., IEEE Electron Device Letters), and −0.35 V from a cap of unknown dose (Sato et al., VLSI Symposium 2008).", "limits": "There is no silicon channel, gate metal or fixed charge, and the layer was put at the interface by hand. The potentials have no explicit long-range electrostatics. PET-MAD's energies favour large dipoles more than r²SCAN's do, so it probably exaggerates differences between layers. The slab's free faces can set its gap. The melt's height is fixed by an assumed volume for each oxide, which the added thickness mostly repeats.", "note": "This is one small glass. Its step scatters from glass to glass by 0.6 to 1.2 V, depending on the layer, so only the mean of many is a prediction. A state's shares are as the DFT code divides it among the atoms, and another division would give other shares.", "zero_of_the_shifts": "The blank only adds HfO₂ to HfO₂, which should shift nothing, yet its vacuum step lies 0.41 ± 0.05 V from that of the stack with no layer, for an unknown cause. So the zero of these shifts is unsure by about that much, and those from the blank were mostly more negative than the measured ones.", "threshold_shift_of_all_cells_V": {"mean": -0.712, "standard_error": 0.066, "cells": 126, "mean_from_the_stack_with_no_layer": -0.309}, "r2SCAN": {"vacuum_step_hafnia_less_silica_eV": -1.037, "slab_gap_eV": 3.505, "highest_filled_state_shares": {"Si": 0.0, "O": 0.95, "Hf": 0.05, "La": 0.0, "In": 0.0}, "lowest_empty_state_shares": {"Si": 0.03, "O": 0.59, "Hf": 0.05, "La": 0.07, "In": 0.26}, "threshold_shift_V": -0.875, "largest_force_left_eV_per_angstrom": 0.056, "dopants": {"In": {"effective_coordination_number": 4.88, "oxygen_bond_angstrom": 2.121, "share_of_its_oxygens_on_Si": 0.52, "share_of_its_oxygens_on_Hf": 0.4}, "La": {"effective_coordination_number": 5.81, "oxygen_bond_angstrom": 2.463, "share_of_its_oxygens_on_Si": 0.38, "share_of_its_oxygens_on_Hf": 0.62}}, "Si_O_Si_bridges": 40, "oxygens_on_one_Si": 16, "O_O_bonds": 0}, "structure_from_the_learned_potentials": {"cell_angstrom": [10.5, 10.5, 31.0], "elements": "Si O Si O O O O O O Si O O O O Si Si O Si O Si O O O O Si O Si Si O O Si O O Si Si Si O O O Si O Si O O O Si Si Si Si O O O O O O O O O O O Si Si O O Si O O Si O O O O O O O Hf Hf O O Hf O O O Hf O O Hf O Hf O O Hf O Hf O O Hf Hf O O Hf O O Hf O O O O Hf Hf Hf O O O O O Hf O Hf O O O O O O O O Hf Hf O O O Hf Hf Hf O O O O O O Hf Hf O O O La O O In O In O La La O In La In O O O La In O O O O In O O O O La", "tags": "000101000011010100011110011110011111011001010010000110010001110111100011112121111121212121212111112212112121222211122122222112111221221212221222111111111111111111111111111111", "positions_angstrom": [[9.522, 5.212, 6.622], [1.116, 10.161, 7.832], [8.882, 2.516, 6.615], [1.531, 9.962, 11.895], [2.77, 6.05, 5.79], [6.873, 3.921, 12.862], [8.828, 3.955, 5.838], [6.67, 3.954, 9.188], [2.35, 8.626, 5.907], [1.227, 9.735, 6.243], [0.331, 7.746, 12.598], [8.429, 6.682, 12.885], [7.623, 1.512, 6.348], [4.623, 8.256, 10.302], [9.323, 7.994, 6.562], [3.373, 4.481, 9.376], [2.025, 3.406, 5.527], [4.542, 7.228, 9.073], [2.175, 1.933, 7.578], [2.77, 0.44, 11.49], [0.938, 2.561, 15.265], [0.501, 1.727, 9.55], [6.648, 0.638, 15.728], [5.944, 7.46, 8.254], [6.15, 8.318, 6.874], [4.126, 10.158, 11.997], [9.862, 6.496, 12.154], [10.26, 7.916, 9.631], [2.778, 0.553, 9.859], [8.635, 5.38, 7.99], [1.447, 2.0, 6.12], [7.196, 9.549, 10.792], [6.085, 2.06, 11.128], [2.91, 6.953, 17.081], [6.34, 2.404, 12.69], [9.86, 2.334, 10.545], [1.71, 0.561, 5.4], [4.243, 3.144, 9.683], [0.415, 5.567, 16.983], [3.375, 7.465, 6.358], [9.518, 6.581, 5.779], [7.927, 0.562, 14.705], [7.717, 8.217, 6.454], [4.36, 5.751, 9.676], [3.365, 7.484, 7.983], [2.111, 4.739, 6.503], [1.535, 8.356, 11.72], [8.258, 4.146, 8.965], [6.875, 0.624, 7.514], [3.033, 4.495, 7.799], [9.944, 7.774, 8.068], [3.455, 0.005, 15.423], [9.141, 3.841, 10.324], [5.924, 9.937, 6.966], [8.842, 2.826, 8.213], [9.678, 9.341, 10.129], [4.935, 7.755, 5.903], [0.576, 4.932, 7.002], [10.242, 9.147, 5.873], [1.317, 7.955, 10.144], [8.365, 10.276, 9.96], [5.767, 2.658, 9.642], [5.98, 1.523, 8.506], [9.606, 6.71, 10.533], [4.359, 8.549, 11.851], [8.677, 1.229, 10.595], [0.034, 5.138, 12.701], [1.67, 0.915, 8.73], [10.326, 1.927, 6.243], [8.086, 10.448, 8.359], [2.086, 4.507, 10.313], [2.966, 7.798, 12.258], [0.048, 9.337, 20.741], [5.615, 5.097, 17.106], [1.344, 4.687, 25.596], [8.653, 10.284, 20.26], [8.349, 6.132, 24.066], [5.059, 3.328, 20.78], [10.5, 6.724, 19.44], [10.004, 7.337, 21.326], [0.052, 4.118, 20.482], [1.4, 1.468, 21.813], [6.592, 2.296, 23.59], [9.827, 2.645, 21.46], [1.337, 2.243, 25.533], [9.286, 3.023, 17.669], [3.093, 3.539, 25.172], [8.016, 5.985, 17.97], [6.594, 3.546, 25.176], [1.233, 6.492, 21.915], [4.847, 9.937, 25.592], [4.641, 10.35, 20.291], [10.091, 7.539, 23.575], [3.239, 2.713, 21.474], [8.381, 0.988, 21.961], [5.174, 8.794, 21.328], [1.354, 0.299, 20.084], [6.15, 6.885, 17.775], [6.597, 10.266, 23.779], [8.35, 9.944, 25.59], [6.584, 2.253, 21.464], [3.097, 5.01, 23.78], [8.538, 10.172, 18.279], [6.562, 7.274, 21.45], [10.094, 10.265, 23.769], [4.734, 1.09, 21.964], [3.092, 2.289, 23.584], [5.108, 2.263, 13.711], [4.847, 0.88, 24.07], [10.097, 8.793, 25.158], [1.345, 0.877, 24.058], [10.086, 2.293, 23.578], [4.32, 7.837, 17.1], [7.837, 9.541, 14.149], [8.365, 6.284, 21.952], [8.345, 2.251, 25.542], [4.847, 6.128, 24.069], [9.245, 1.115, 15.448], [3.098, 8.791, 25.162], [6.607, 7.544, 23.584], [3.101, 7.537, 23.58], [3.099, 10.262, 23.772], [4.841, 4.689, 25.6], [8.13, 8.43, 20.693], [5.742, 6.845, 19.66], [1.346, 7.496, 25.528], [8.05, 3.45, 21.136], [7.651, 4.082, 17.392], [0.134, 1.84, 16.956], [8.357, 7.5, 25.541], [6.596, 5.017, 23.787], [4.871, 10.366, 18.209], [8.345, 0.884, 24.064], [1.346, 6.123, 24.062], [1.034, 4.875, 18.991], [4.84, 2.246, 25.546], [2.642, 4.247, 20.318], [4.852, 7.497, 25.539], [8.346, 4.694, 25.597], [10.096, 5.01, 23.776], [4.976, 6.117, 22.025], [6.602, 8.794, 25.168], [10.092, 3.54, 25.168], [1.348, 9.937, 25.583], [6.392, 2.693, 18.102], [3.098, 6.043, 15.761], [9.75, 7.483, 17.422], [2.791, 4.048, 13.846], [10.056, 1.33, 19.924], [3.138, 1.87, 14.472], [2.833, 6.017, 18.444], [7.556, 8.444, 12.416], [3.782, 3.153, 16.108], [9.044, 3.584, 13.762], [5.16, 4.511, 14.731], [7.614, 1.529, 13.374], [1.701, 3.769, 12.131], [3.261, 7.029, 20.919], [1.852, 4.379, 15.805], [1.772, 8.125, 17.085], [3.167, 1.462, 19.885], [1.536, 3.263, 17.836], [4.161, 3.532, 18.387], [6.802, 0.681, 17.812], [6.637, 0.655, 20.094], [6.99, 8.191, 16.576], [10.467, 2.525, 12.035], [1.22, 0.396, 17.977], [2.967, 9.876, 17.363], [7.548, 4.093, 15.471], [2.84, 9.353, 19.903], [2.665, 1.786, 12.35], [5.509, 8.108, 12.912], [5.447, 9.16, 15.194]]}, "structure_after_r2SCAN": {"cell_angstrom": [10.5, 10.5, 31.0], "elements": "Si O Si O O O O O O Si O O O O Si Si O Si O Si O O O O Si O Si Si O O Si O O Si Si Si O O O Si O Si O O O Si Si Si Si O O O O O O O O O O O Si Si O O Si O O Si O O O O O O O Hf Hf O O Hf O O O Hf O O Hf O Hf O O Hf O Hf O O Hf Hf O O Hf O O Hf O O O O Hf Hf Hf O O O O O Hf O Hf O O O O O O O O Hf Hf O O O Hf Hf Hf O O O O O O Hf Hf O O O La O O In O In O La La O In La In O O O La In O O O O In O O O O La", "tags": "000101000011010100011110011110011111011001010010000110010001110111100011112121111121212121212111112212112121222211122122222112111221221212221222111111111111111111111111111111", "positions_angstrom": [[9.522, 5.212, 6.622], [1.116, 10.161, 7.832], [8.882, 2.516, 6.615], [1.535, 10.046, 11.881], [2.77, 6.05, 5.79], [6.697, 4.195, 12.612], [8.828, 3.955, 5.838], [6.67, 3.954, 9.188], [2.35, 8.626, 5.907], [1.227, 9.735, 6.243], [0.305, 7.884, 12.615], [8.44, 6.8, 12.969], [7.623, 1.512, 6.348], [4.59, 8.296, 10.273], [9.323, 7.994, 6.562], [3.36, 4.514, 9.363], [2.025, 3.406, 5.527], [4.542, 7.228, 9.073], [2.175, 1.933, 7.578], [2.774, 0.519, 11.471], [0.64, 3.098, 15.003], [0.507, 1.73, 9.565], [6.535, 1.019, 15.489], [5.944, 7.46, 8.254], [6.15, 8.318, 6.874], [4.119, 10.215, 12.015], [9.839, 6.643, 12.168], [10.246, 7.979, 9.628], [2.799, 0.55, 9.834], [8.635, 5.38, 7.99], [1.447, 2.0, 6.12], [7.192, 9.548, 10.759], [6.011, 2.086, 11.084], [2.665, 7.442, 16.715], [6.225, 2.659, 12.578], [9.839, 2.34, 10.54], [1.71, 0.561, 5.4], [4.208, 3.168, 9.648], [0.165, 6.065, 16.66], [3.375, 7.465, 6.358], [9.518, 6.581, 5.779], [7.853, 0.866, 14.532], [7.717, 8.217, 6.454], [4.37, 5.762, 9.694], [3.365, 7.484, 7.983], [2.111, 4.739, 6.503], [1.52, 8.445, 11.719], [8.258, 4.146, 8.965], [6.875, 0.624, 7.514], [3.033, 4.495, 7.799], [9.944, 7.774, 8.068], [3.235, 0.421, 15.252], [9.147, 3.865, 10.313], [5.924, 9.937, 6.966], [8.842, 2.826, 8.213], [9.709, 9.425, 10.101], [4.935, 7.755, 5.903], [0.576, 4.932, 7.002], [10.242, 9.147, 5.873], [1.294, 7.989, 10.159], [8.356, 10.301, 9.957], [5.732, 2.679, 9.606], [5.98, 1.523, 8.506], [9.533, 6.831, 10.561], [4.337, 8.599, 11.818], [8.641, 1.262, 10.576], [0.025, 5.277, 12.648], [1.67, 0.915, 8.73], [10.326, 1.927, 6.243], [8.086, 10.448, 8.359], [2.026, 4.603, 10.213], [2.945, 7.863, 12.247], [-0.204, 9.912, 20.466], [5.389, 5.62, 16.774], [1.072, 5.308, 25.278], [8.417, 10.846, 19.965], [8.077, 6.753, 23.748], [4.789, 3.903, 20.475], [10.264, 7.304, 19.116], [9.736, 7.91, 20.998], [-0.218, 4.695, 20.16], [1.131, 2.064, 21.508], [6.32, 2.917, 23.272], [9.565, 3.223, 21.133], [1.065, 2.864, 25.216], [9.009, 3.519, 17.345], [2.821, 4.16, 24.854], [7.771, 6.505, 17.679], [6.322, 4.167, 24.859], [0.963, 7.088, 21.607], [4.575, 10.558, 25.275], [4.398, 10.919, 19.999], [9.819, 8.16, 23.257], [2.964, 3.292, 21.167], [8.128, 1.586, 21.643], [4.912, 9.365, 21.023], [1.099, 0.861, 19.796], [5.918, 7.396, 17.478], [6.325, 10.887, 23.462], [8.078, 10.565, 25.273], [6.326, 2.84, 21.145], [2.825, 5.631, 23.463], [8.315, 10.699, 18.001], [6.3, 7.849, 21.133], [9.822, 10.886, 23.451], [4.472, 1.681, 21.656], [2.82, 2.91, 23.267], [5.008, 2.546, 13.613], [4.575, 1.501, 23.753], [9.825, 9.414, 24.841], [1.073, 1.498, 23.74], [9.814, 2.914, 23.261], [4.077, 8.316, 16.763], [7.804, 9.85, 13.992], [8.1, 6.869, 21.639], [8.073, 2.872, 25.224], [4.575, 6.749, 23.751], [9.15, 1.45, 15.272], [2.826, 9.412, 24.845], [6.335, 8.165, 23.266], [2.829, 8.158, 23.262], [2.827, 10.883, 23.454], [4.569, 5.31, 25.283], [7.869, 9.004, 20.384], [5.477, 7.397, 19.352], [1.074, 8.117, 25.21], [7.788, 4.024, 20.786], [7.389, 4.598, 17.131], [-0.079, 2.356, 16.742], [8.085, 8.121, 25.223], [6.324, 5.638, 23.469], [4.665, 10.845, 17.94], [8.073, 1.505, 23.746], [1.074, 6.744, 23.744], [0.772, 5.444, 18.67], [4.568, 2.867, 25.228], [2.371, 4.84, 20.028], [4.58, 8.118, 25.221], [8.074, 5.315, 25.28], [9.824, 5.632, 23.459], [4.713, 6.704, 21.714], [6.33, 9.415, 24.851], [9.82, 4.161, 24.85], [1.076, 10.558, 25.265], [6.14, 3.217, 17.854], [2.842, 6.526, 15.398], [9.503, 8.028, 17.055], [2.718, 4.344, 13.596], [9.824, 1.904, 19.59], [3.018, 2.262, 14.341], [2.59, 6.524, 18.087], [7.524, 8.533, 12.445], [3.567, 3.622, 15.896], [8.902, 3.855, 13.658], [4.994, 4.93, 14.413], [7.534, 1.843, 13.228], [1.567, 3.853, 11.996], [2.995, 7.583, 20.598], [1.635, 4.856, 15.496], [1.521, 8.609, 16.744], [2.909, 2.019, 19.588], [1.286, 3.79, 17.569], [3.91, 4.124, 18.119], [6.562, 1.212, 17.551], [6.386, 1.207, 19.81], [6.772, 8.709, 16.319], [10.41, 2.574, 12.031], [0.99, 0.892, 17.71], [2.73, 10.314, 17.184], [7.319, 4.53, 15.212], [2.592, 9.902, 19.548], [2.637, 1.912, 12.233], [5.477, 8.15, 12.887], [5.207, 9.665, 14.937]]}, "run_times": ["melt and quench of 2 cells with the learned potential PET-MAD, 64 runs (174 atoms): 2,218 to 4,965 s each on 4 vCPUs (AMD EPYC, Intel Xeon).", "r²SCAN relaxation, 128 runs (174 atoms): 149 to 1,180 s each on 16 vCPUs (AMD EPYC, Intel Xeon).", "HSE06 single point, 4 runs (174 atoms): 470 to 795 s each on 16 vCPUs (AMD EPYC, Intel Xeon)."]}